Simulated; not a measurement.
{"formula": "Cu3Se8", "space_group": "R-3", "property": "optical response and colour of a metal", "method": {"name": "r²SCAN", "program": "dft", "known_error": "In our tests on 21 metals, its reflectance near 633 nm missed the measured one by 4 percentage points in the median, but by 19 to 28 in copper, TiN and AuAl₂, and in an earlier test by 38 in VN."}, "notes": ["The spectrum is that of independent particles, without local fields or spin–orbit coupling. The free electrons' damping isn't calculated, but taken as 0.1 eV. The transitions between bands are smeared by 0.1 eV, and their lifetimes, which would smooth peaks and dips, are left out.", "A reflectance is a flat surface's at normal incidence, and the colour is that of its mirror reflection in daylight. They and ε are means over polarisations. The film is free-standing and has that mean ε, and the sunlight is AM1.5G. The sphere is far smaller than the wavelength, and a value for a range is a mean over photon energy. The dip is the lowest clear local minimum from 390 to 750 nm, and its place is only rough.", "r²SCAN puts the filled d bands of Cu too high, so any transitions from them begin too low, in a true metal by some tenths of an eV.", "The lowest plasmon is taken as the first energy at which ε₁ rises through zero with an ε₂ under 2, or under 5 if that zero is sharp. The strongest peak of energy loss can lie far higher. Over 8 eV ε₁ often grazes zero, so the plasmon can be many eV wide, and another zero could have counted. Its energy hasn't been tested against measurement."], "structure": {"cell": {"a": 8.698, "c": 10.381}, "sites": [["Cu", "9d", 0.5, 0, 0.5], ["Se", "6c", 0, 0, 0.1122], ["Se", "18f", 0.0222, 0.2626, 0.3708]], "relaxed_in": "r²SCAN", "starting_structure": "a calculated one from the Alexandria database"}, "values": {"unscreened_plasma_energy_of_free_electrons_eV": 3.57, "least_unscreened_plasma_energy_over_polarisations_eV": 3.46, "polarisation_of_plasmon_and_onset": "none, as they are those of the mean ε", "lowest_plasmon_eV": 19.8, "interband_onset_eV": null, "reflectance_percent": {"450 nm": 37, "550 nm": 26, "633 nm": 21, "650 nm": 23}, "permittivity_at_633_nm": {"ε1": 2.2, "ε2": 4.3}, "dip_in_reflectance": {"wavelength_nm": 610, "reflectance_percent": 21}, "interband_ε2": {"0.5 eV": 40, "0.75 eV": 21, "1 eV": 14, "1.25 eV": 10, "1.5 eV": 6.6, "2 eV": 4.0, "3 eV": 8.9, "5 eV": 5.5}, "colour_CIELAB": {"L*": 58, "a*": -3, "b*": -15, "C*": 15}, "sunlight_absorbed_by_an_opaque_piece_percent": 54, "daylight_through_a_10_nm_film_percent": 56, "width_of_hyperbolic_range_eV": 0.0, "absorption_of_a_small_sphere_in_water_um2_per_um3": {"400 to 700 nm": 17, "700 to 1350 nm": 16}, "mean_interband_ε2_from_800_to_2500_nm": 16}, "ground_state": {"method": "r²SCAN", "program": "dft", "energy_above_hull_meV_per_atom": 76, "magnetic_order": "none"}, "notes_on_the_results": {"notes": ["The free electrons' plasma energy is 3.57 eV (3.6 across c and 3.5 along c). The mean ε₁ first rises through zero at 1.78 eV, but with an ε₂ of 4.9 that is too damped to count as a plasmon. With such a loss a zero counts only if its width is under a fifth of its energy, and this one's width is 0.78 eV. The lowest zero that is sharp, or has little loss, is the plasmon at 19.80 eV.", "Up to 8 eV, the mean ε₂ of the transitions between bands has local peaks of 10 at 2.7 eV, 7.6 at 5.5 eV and 8.5 at 6.7 eV. It is already over 1 at 0.3 eV, the lowest energy that is looked at, so no onset is given. A clear window, in which it stays under 1 just above the plasmon, is looked for only where the plasmon lies under 5 eV.", "At 633 nm, depending on the polarisation, it reflects 18% across c and 27% along c, a contrast of 9 points.", "Between 0.5 and 5 eV, a small sphere of it in water absorbs with its most prominent peak at 1.64 eV, where its cross-section for each volume is 30 μm² per μm³ and ε is −2.0 + 4.7i for the polarisation that absorbs most. The sphere's plasmon needs ε₁ near −3.5 and a small ε₂.", "From 6.84 eV to 7.06 eV, ε₁ is negative for one polarisation and positive for another, and that is the widest of several such stretches. But to count as hyperbolic it has to be larger in size than ε₂ in both, and no such range is 0.05 eV wide. Within that stretch it comes nearest at 6.92 eV, where ε is −0.37 + 7.8i across c and 1.3 + 6.6i along c."]}, "run_times": {"this_property": ["r²SCAN single point with independent-particle optics (11 atoms, 250 k-points, 160 bands, k·p interpolation between the k-points): 2.9 min on 4 vCPUs (Intel Xeon)."]}}